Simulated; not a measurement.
{"formula": "FeCoAl2", "space_group": "I4/mmm", "property": "magnetic moments under pressure", "method": {"name": "r²SCAN, from cells of slightly less and more volume with the shape and atoms relaxed, at 0 K", "program": "dft", "known_error": "In our tests of r²SCAN on three strongly magnetic metals, the net moment's fall with pressure was within 12% of the measured one in two of them, but three times too small in YFe₂, and in 29 crystals whose d ln m/d ln V was 1 or more, another meta-GGA found no magnetic order in half, and typically differed by a factor of two in the rest."}, "notes": ["The remaining notes are on the crystal's structure and ground state.", "r²SCAN puts the magnetic metals Cr, Fe and Co too low in energy beside many of their compounds, so one that has been made can seem unstable, most of all where that element is among its competing phases.", "r²SCAN can give a metal moments that are too large, or that the real one lacks, and can choose the wrong order."], "caution": "The crystal's structure or ground state is in some doubt; see the notes after the results.", "values": {"log_moment_slope_with_log_volume": 2.01, "hydrostatic_bulk_modulus_GPa": 156}, "structure": {"cell": {"a": 3.921, "c": 6.2}, "sites": [["Fe", "2a", 0, 0, 0], ["Co", "2b", 0, 0, 0.5], ["Al", "4d", 0, 0.5, 0.25]], "relaxed_in": "r²SCAN", "starting_structure": "a calculated one from the Open Quantum Materials Database"}, "ground_state": {"method": "r²SCAN", "program": "dft", "energy_above_hull_meV_per_atom": 25, "magnetic_order": "antiferromagnetic"}, "notes_on_the_results": {"notes": ["With 2% less and more volume (steps of 0.02 in ln V), and the shape and atoms relaxed, in the same magnetic order, the pressure changes by +3.26 and −2.97 GPa, which is a bulk modulus of 156 GPa. Each 1% of volume changes a by 0.28% and c by 0.43%.", "The integral of the spin density's size, which is 0.75 μB per atom, changes by −3.95% when squeezed and by +4.08% when stretched, so d ln m/d ln V is 2.01.", "The remaining notes are on the crystal's structure and ground state.", "The crystal's relaxation began in space group Fm-3m with 4 atoms in the primitive cell, and didn't keep that symmetry.", "Another structure of this formula, one built by analogy with a form of CoNiAl₂, in space group P4/mmm, lies 10 meV per atom below the crystal.", "Against the structure on which the magnetic orders were first compared, the lowest one's relaxation strains the crystal by up to 8.7%."]}, "run_times": {"this_property": ["r²SCAN relaxation in a fixed cell, 5 runs (8 atoms, 968 k-points, spin-polarised, 1 step): 7 to 10 s each on 16 vCPUs (AMD EPYC), summing to 46 s."]}}